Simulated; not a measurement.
{"formula": "FeIrAl2", "space_group": "P4/mmm", "property": "altermagnetism and spin splitting", "method": {"name": "r²SCAN", "program": "dft", "known_error": "Its classing of a given order agreed with a second analysis for all 137 antiferromagnets in our tests, so it is as sure as the calculated order and structure."}, "notes": ["In the calculated order, spins are opposed in all of the Fe–Fe pairs at 2.89 Å and in none at 4.09 Å. The real crystal's pattern can be another.", "The values leave out spin–orbit coupling.", "The remaining notes are on the crystal's structure and ground state.", "r²SCAN puts the magnetic metals Cr, Fe and Co too low in energy beside many of their compounds, so one that has been made can seem unstable, most of all where that element is among its competing phases.", "r²SCAN can give a metal moments that are too large, or that the real one lacks, and can choose the wrong order."], "caution": "The crystal's structure or ground state is in some doubt; see the notes after the results.", "structure": {"cell": {"a": 2.892, "c": 6.258}, "sites": [["Fe", "1a", 0, 0, 0], ["Ir", "1b", 0, 0, 0.5], ["Al", "2h", 0.5, 0.5, 0.2498]], "relaxed_in": "r²SCAN", "starting_structure": "a calculated one from the Alexandria database"}, "values": {"is_altermagnet": false, "largest_spin_moment_within_a_sphere_μB": 2.13}, "ground_state": {"method": "r²SCAN", "program": "dft", "energy_above_hull_meV_per_atom": 61, "magnetic_order": "antiferromagnetic"}, "notes_on_the_results": {"notes": ["It isn't an altermagnet, since a translation takes one spin's atoms to the other's, which makes the two spins' bands the same at every k-point. None of the orders that were searched is one.", "The remaining notes are on the crystal's structure and ground state.", "Another structure of this formula, one from the Materials Project in space group Fm-3m, lies 21 meV per atom below the crystal."]}}